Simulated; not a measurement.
{"formula": "PdTi4Se8", "space_group": "R-3m", "property": "band gap", "method": {"name": "HSE06, without phonons or spin–orbit coupling", "program": "dft", "known_error": "In our tests HSE06 closed several narrow gaps, of up to 0.3 eV, and an optical one of 0.75 eV. A zero can also be false where the real crystal has a lower symmetry."}, "notes": ["The calculation keeps the crystal's symmetry, so it could miss a gap that needs orbitals or charges to order, or atoms to pair."], "structure": {"cell": {"a": 7.162, "c": 19.492}, "sites": [["Pd", "3a", 0, 0, 0], ["Ti", "3b", 0, 0, 0.5], ["Ti", "9d", 0.5, 0, 0.5], ["Se", "6c", 0, 0, 0.2445], ["Se", "18h", 0.1657, 0.8343, 0.0886]], "relaxed_in": "r²SCAN", "starting_structure": "a calculated one from the Alexandria database"}, "values": {"band_gap_eV": 0.0}, "ground_state": {"method": "r²SCAN", "program": "dft", "energy_above_hull_meV_per_atom": 76, "band_gap_eV": 0.0, "magnetic_order": "none"}, "run_times": {"this_property": ["HSE06 single point with band energies (13 atoms, 4×4×4 k-mesh, bands at 5 k-points): 64 s on 16 vCPUs (Intel Xeon).", "HSE06 single point (13 atoms, 4×4×4 k-mesh): 25 s on 16 vCPUs (AMD EPYC).", "Together these used 24 vCPU-minutes."]}}